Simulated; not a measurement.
{"formula": "Nb2Pd", "space_group": "P4/nmm", "property": "electric field gradients and quadrupole couplings", "method": {"name": "r²SCAN", "program": "our DFT code", "known_error": "In our tests on 74 crystals, 83 quadrupole couplings of various elements lay typically 10% from the measured ones, and within 25% four times in five, though small ones can be far off."}, "notes": ["The gradients are for atoms at rest. Vzz is the tensor's principal value of largest size. A coupling is the size of eQVzz/h, for the isotope's tabulated quadrupole moment Q (Stone, IAEA, INDC(NDS)-0833, 2021). A site's number counts its element's sites in the structure's order.", "The gradient at Pd is what is left of large parts that cancel. In our repeats of gradients over 0.3 × 10²¹ V/m² that passed our other checks, our DFT code's and VASP's sizes differed by over a quarter at 3 of 36 sites of Pd and 12 of 55 of Pt."], "caution": "Some of these results are doubtful; see the notes after them.", "structure": {"origin_choice": 2, "cell": {"a": 3.3, "c": 9.364}, "sites": [["Nb", "2c", 0.25, 0.25, 0.0847], ["Nb", "2c", 0.25, 0.25, 0.7343], ["Pd", "2c", 0.25, 0.25, 0.4149]], "relaxed_in": "r²SCAN", "starting_structure": "a calculated one from the Alexandria database"}, "values": {"sites": {"Nb1": {"Vzz_1e21_V_per_m2": 3.5, "asymmetry": 0.0, "Vzz_axis": "along c (towards a neighbouring Pd)", "isotope": "93Nb", "quadrupole_coupling_size_MHz": 27.1, "highest_NQR_line_MHz": 4.51}, "Nb2": {"Vzz_1e21_V_per_m2": -0.25, "asymmetry": 0.0, "Vzz_axis": "along c (towards a neighbouring Pd)", "isotope": "93Nb", "quadrupole_coupling_size_MHz": 1.93, "highest_NQR_line_MHz": 0.322}, "Pd": {"Vzz_1e21_V_per_m2": -7.79, "asymmetry": 0.0, "isotope": "105Pd", "quadrupole_coupling_size_MHz": 124, "highest_NQR_line_MHz": 37.3}}}, "ground_state": {"method": "r²SCAN", "program": "our DFT code", "energy_above_hull_meV_per_atom": 12, "magnetic_order": "none"}, "notes_on_the_results": {"notes": ["At Nb2, a coarser mesh of k-points changes the gradient by 5%.", "By Löwdin's projections, Nb1's d orbitals hold 4.36 electrons, and dxy + dx²−y² − (dxz + dyz)/2 − dz² is +0.05, with z along the axis of Vzz; Nb2's d orbitals hold 4.18 electrons, and dxy + dx²−y² − (dxz + dyz)/2 − dz² is −0.03, with z along the axis of Vzz. These counts move charge from anions to cations, so they compare only between sites with like neighbours, and to about 0.03 electron. A positive imbalance makes Vzz more positive, but uneven p orbitals, which aren't counted, often outweigh it.", "At Pd, a coarser mesh of k-points may change the gradient by up to a quarter, or by 0.04 × 10²¹ V/m² where it is small.", "The remaining notes are on the crystal's structure and ground state.", "The crystal lies 12 meV per atom above another structure of this formula, one from the Materials Project in space group Fmmm."]}, "run_times": {"this_property": ["Our DFT code, r²SCAN single point with electric field gradients (6 atoms, 3,888 k-points): 10 s on 16 vCPUs (AMD EPYC).", "Our DFT code, r²SCAN single point with electric field gradients (6 atoms, 1,800 k-points): 18 s on 4 vCPUs (AMD EPYC).", "Our DFT code, r²SCAN single point (6 atoms, 864 k-points): 12 s on 4 vCPUs (AMD EPYC).", "Together these used 4.7 vCPU-minutes."]}}